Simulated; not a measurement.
{"formula": "Tl3Sc(AsO4)2", "space_group": "P-3m1", "property": "effective masses", "method": {"name": "r²SCAN without spin–orbit coupling or phonons, as the bare bands' conductivity masses, averaged over each edge's carriers at 300 K", "program": "The DFT code and BoltzTraP2 26.3.1", "known_error": "Without spin–orbit coupling, masses in compounds of Tl, Pb, Bi, Po or At can be far off, and in our tests on two lead chalcogenides were about four times the measured ones or more."}, "notes": ["A carrier's mass is the harmonic mean over directions.", "The distance to the next band is the least at one k-point, among the states within 0.1 eV of the edge.", "Spin–orbit coupling on its heavy atoms can change the masses markedly.", "Coordinates of k are in the reciprocal axes of the conventional cell.", "The remaining notes are on the crystal's structure and ground state.", "The gap in r²SCAN is typically 20 to 30% too narrow, by our tests.", "With spin–orbit coupling a gap in r²SCAN is usually too narrow, so it needn't be nearer the real one than the gap without."], "structure": {"cell": {"a": 5.726, "c": 8.002}, "sites": [["Tl", "1a", 0, 0, 0], ["Tl", "2d", "1/3", "2/3", 0.2496], ["Sc", "1b", 0, 0, 0.5], ["As", "2d", "1/3", "2/3", 0.7228], ["O", "2d", "1/3", "2/3", 0.9307], ["O", "6i", 0.1718, 0.8282, 0.653]], "relaxed_in": "r²SCAN", "starting_structure": "a calculated one from the Alexandria database"}, "values": {"electron_mass_mₑ": 0.47, "electron_masses_by_direction_mₑ": {"in the ab plane": 0.47, "along c": 0.46}, "electron_density_of_states_mass_mₑ": 0.99, "effective_density_of_conduction_states_at_300_K_per_cm3": 2.5e+19, "conduction_bottom_at": "L", "distance_to_the_next_conduction_band_eV": 1.03, "hole_mass_mₑ": 2.1, "hole_masses_by_direction_mₑ": {"in the ab plane": 1.5, "along c": 20}, "hole_density_of_states_mass_mₑ": 11, "effective_density_of_valence_states_at_300_K_per_cm3": 8.6e+20, "valence_top_at": "near k = (0.38, 0.23, 0.5)", "distance_to_the_next_valence_band_eV": 0.0}, "ground_state": {"method": "r²SCAN", "program": "dft", "energy_above_hull_meV_per_atom": 28, "magnetic_order": "none"}, "run_times": {"this_property": ["r²SCAN single point with band energies, 3 runs (14 atoms, 48 k-points): from 4 s (bands at 1 k-point) to 13 s (bands at 56 k-points) on 4 vCPUs (Intel Xeon), summing to 28 s.", "r²SCAN single point with band energies, 4 runs (14 atoms, 48 k-points): from 6 s (bands at 174 k-points) to 19 s (bands at 320 k-points) on 16 vCPUs, summing to 41 s.", "BoltzTraP2, band interpolation and Boltzmann transport (14 atoms, 6 bands, 485 irreducible k-points): 16 s on 4 vCPUs (AMD EPYC).", "Together these used 14 vCPU-minutes."]}}